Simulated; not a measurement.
{"formula": "NaBa3NbO6", "space_group": "R-3c", "property": "band gap under pressure", "method": {"name": "r²SCAN, from cells of slightly less and more volume with the shape and atoms relaxed, at 0 K", "program": "dft", "known_error": "In our tests of r²SCAN on nine mostly stiff crystals without moments, the gap's dE/d ln V was on average 1.0 eV from the measured one and its dE/dP 7 meV per GPa, though a soft crystal's error per GPa can be many times that."}, "notes": ["The remaining notes are on the crystal's structure and ground state.", "In a wide-gap oxide of Ti, V, Nb, Ta, Mo or W, the gap in r²SCAN is typically 0 to 15% below the measured edge of absorption, by our tests."], "structure": {"cell": {"a": 10.29, "c": 11.934}, "sites": [["Na", "6a", 0, 0, 0.25], ["Ba", "18e", 0.3525, 0, 0.25], ["Nb", "6b", 0, 0, 0], ["O", "36f", 0.0204, 0.1688, 0.4019]], "relaxed_in": "r²SCAN", "starting_structure": "a calculated one from the Materials Project"}, "values": {"gap_slope_with_pressure_meV_per_GPa": 14.5, "gap_slope_with_log_volume_eV": -1.34, "least_direct_gap_slope_with_log_volume_eV": -1.34, "hydrostatic_bulk_modulus_GPa": 92.2}, "ground_state": {"method": "r²SCAN", "program": "dft", "energy_above_hull_meV_per_atom": 0, "band_gap_eV": 3.63, "magnetic_order": "none"}, "notes_on_the_results": {"notes": ["With 2% less and more volume (steps of 0.02 in ln V), and the shape and atoms relaxed, the pressure changes by +1.93 and −1.76 GPa, which is a bulk modulus of 92.2 GPa. Each 1% of volume changes a by 0.30% and c by 0.40%.", "The r²SCAN gap changes by +26 meV when squeezed and by −27 meV when stretched, so dE/d ln V is −1.34 eV and dE/dP is 14.5 meV per GPa.", "The gap stays direct, so the least direct gap has nearly the same slope."]}, "run_times": {"this_property": ["r²SCAN relaxation in a fixed cell, 5 runs (22 atoms, 112 k-points): from 7 s (2 steps) to 18 s (4 steps) on 16 vCPUs (AMD EPYC), summing to 58 s.", "r²SCAN single point with band energies, 3 runs (22 atoms, 32 k-points, bands at 24 k-points): 7 to 9 s each on 16 vCPUs (AMD EPYC), summing to 24 s.", "Together these used 22 vCPU-minutes."]}}